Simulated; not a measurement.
{"reaction": "TaF3Cl2 → TaF3Cl + Cl", "what": "Loss of Cl from dichlorotrifluorotantalum as a radical, in the gas", "about": "Each species is calculated as one uncharged molecule in vacuum, in its lowest form found, whatever its form in a real solid, liquid or vapour. Molecules are chosen to fill series, and some have never been made.", "series": ["Loss of Cl from TaCl2Z3 as a radical, in the gas", "Loss of Cl from TaClₙF₅₋ₙ as a radical, in the gas"], "method": {"program": "The DFT code, in Gaussian basis sets, with all electrons and scalar relativity (X2C).", "structures": "Shapes, conformers and spins were searched with the learned potential OrbMol-v2. The lowest few of each spin were then relaxed in PBE0-D3(BJ), which also gave the harmonic vibrations. That used x2c-TZVPPall on C and H, and the energies' basis on other atoms.", "energies": "Single points on those structures, each with a search for lower electronic states, in x2c-TZVPPall (quadruple zeta from K on) with added diffuse functions, and with no counterpoise correction. Open shells are unrestricted, and so is a singlet where that lowers it. Each species has the spin that is lowest in ωB97M-V, which is the main method. ωB97M(2) is a double hybrid. Its second-order term can fail badly for a partly filled d shell, above all in the first row.", "CCSD(T)": "On restricted Hartree–Fock orbitals, in x2c-TZVPPall, plus MP2's change on going to x2c-QZVPPall with added diffuse functions. Hf to Hg instead have cc-pwCVTZ-PP and cc-pwCVQZ-PP, with core potentials. The valence is correlated, with any shells just under it, and the rest is frozen. It isn't extrapolated to a complete basis.", "thermal_terms": "An ideal gas at 1 bar, of rigid rotors with PBE0-D3(BJ)'s unscaled harmonic vibrations. The entropy of modes under about 100 cm⁻¹ is damped by Grimme's formula. Only one conformer counts, so entropies and free energies of floppy molecules are rough. All the methods share these terms, and the spin–orbit shift.", "charges_and_bond_orders": "Intrinsic charges and spin populations come from the DFT code's own form of intrinsic atomic orbitals, and bond orders are Wiberg–Mayer indices in similar orbitals.", "spin_orbit_coupling": "Its shift is that of self-consistent two-component PBE0, in a triple-zeta basis with spin–orbit core potentials on heavy atoms. A light degenerate radical has its first-order lowering instead, and a free F, Cl or Br atom has its hydride's shift plus that lowering (an atom's from the DFT code's built-in PBE atom)."}, "check_against_measurements": "On 30 measured transition metals' bond enthalpies (nearly all to F, Cl or methyl, and none of them to Zr or Hf), ωB97M-V is off by a mean of 18 kJ/mol (4.8%), and passes the marks that were set beforehand. Its changes between like molecules are 23% off, and 47 of the 49 clear ones have the right sign. The other methods' mean errors are PBE0-D3(BJ) 3.7%, r²SCAN-D4 6.2%, ωB97M(2) 5.3%, CCSD(T) 3.8% on 25. CCSD(T)'s leaves out 1 case with a free Cu atom or opposed spins, withheld by a rule made after this check showed that such values can be far off.", "check_of_the_search": "Of 139 random reactions that were searched again, with 2.5 times the effort and other random starts, 0 of 263 species and 2 of 32 saddles came out over 4 kJ/mol lower. The largest fall in a barrier was 41 kJ/mol (13%). The reaction enthalpies moved by a mean of 0.1 kJ/mol (0.04%). That leaves out 1 whose repeat hadn't ended.", "products_less_reactants": {"enthalpy_at_298_K_kJ_per_mol": {"ωB97M-V": 398.7, "PBE0-D3(BJ)": 401.4, "r²SCAN-D4": 414.8, "ωB97M(2)": 405.4, "CCSD(T)": 402.1}, "agreement": "The 5 values agree on its sign. They span 16 kJ/mol, or 4% of ωB97M-V's.", "its_parts_kJ_per_mol": {"ωB97M-V electronic energy": 406.2, "spin–orbit shift": -5.1, "PBE0-D3(BJ) zero-point energy": -4.9, "heating to 298 K": 2.5}, "PBE0-D3(BJ)_entropy_at_298_K_J_per_mol_K": 148, "ωB97M-V_Gibbs_energy_at_1_bar_kJ_per_mol": {"298 K": 355, "500 K": 324, "700 K": 293}, "D3(BJ)_dispersion's_part_of_PBE0's_value_kJ_per_mol": 6.3}, "the_broken_bond_in_PBE0-D3(BJ)": {"ligand": "Cl", "distances_Å": {"Ta–Cl": 2.264}, "bond_order": 1.06, "relaxed_force_constant_N_per_m": 267, "ligand's_intrinsic_charge_e": -0.26, "ligand's_Bader_charge_e": -0.52, "electronic_energy_to_part_the_unrelaxed_fragments_kJ_per_mol": 469, "their_relaxation_afterwards_kJ_per_mol": {"the rest": -61, "the ligand": 0}}, "ceilings_on_the_rate": {"method": "A rough ceiling, as no path was searched: the equilibrium constant, times the rate at which the two products would rejoin if every collision of hard spheres 5 Å across did so, and at most kT/h. A barrier to rejoining, a change of spin or the need to line up makes the real rate lower, perhaps by powers of ten. It's the forward rate alone, in the high-pressure limit, so a small molecule at a reactor's pressure can be far slower, and a surface far faster. The rates aren't checked against measurements, and an error of 10 kJ/mol changes one 8-fold at 300 °C. The methods share their entropies, whose error can be tenfold too, and isn't in the spread.", "200 °C": {"log10_of_the_rate_per_s": {"ωB97M-V": -26.4, "PBE0-D3(BJ)": -26.7, "r²SCAN-D4": -28.1, "ωB97M(2)": -27.1, "CCSD(T)": -26.7}, "spread_across_methods_in_powers_of_ten": 1.8, "in_ωB97M-V": {"set_by": "the products' parting", "ΔH_kJ_per_mol": 399, "log10_of_the_prefactor_of_exp(−ΔH/RT)_per_s": 17.7}}, "300 °C": {"log10_of_the_rate_per_s": {"ωB97M-V": -18.7, "PBE0-D3(BJ)": -18.9, "r²SCAN-D4": -20.2, "ωB97M(2)": -19.3, "CCSD(T)": -19.0}, "spread_across_methods_in_powers_of_ten": 1.5, "in_ωB97M-V": {"set_by": "the products' parting", "ΔH_kJ_per_mol": 399, "log10_of_the_prefactor_of_exp(−ΔH/RT)_per_s": 17.6}}, "400 °C": {"log10_of_the_rate_per_s": {"ωB97M-V": -13.3, "PBE0-D3(BJ)": -13.5, "r²SCAN-D4": -14.5, "ωB97M(2)": -13.8, "CCSD(T)": -13.6}, "spread_across_methods_in_powers_of_ten": 1.3, "in_ωB97M-V": {"set_by": "the products' parting", "ΔH_kJ_per_mol": 398, "log10_of_the_prefactor_of_exp(−ΔH/RT)_per_s": 17.6}}}, "species": [{"species": "TaF3Cl2", "name": "dichlorotrifluorotantalum", "formula": "Cl2F3Ta", "spin": "singlet", "starts_relaxed": {"by the learned potential": 16, "by DFT, until clearly higher": 5}, "in_PBE0-D3(BJ)": {"bonds_to_the_centre": [{"ligand": "F", "count": 2, "distances_Å": {"Ta–F": 1.871}, "bond_order": 0.81, "relaxed_force_constant_N_per_m": 445, "ligand's_intrinsic_charge_e": -0.46}, {"ligand": "F", "count": 1, "distances_Å": {"Ta–F": 1.84}, "bond_order": 0.87, "relaxed_force_constant_N_per_m": 478, "ligand's_intrinsic_charge_e": -0.42}, {"ligand": "Cl", "count": 2, "distances_Å": {"Ta–Cl": 2.264}, "bond_order": 1.06, "relaxed_force_constant_N_per_m": 267, "ligand's_intrinsic_charge_e": -0.26}], "angles_degrees": {"Cl–Ta–Cl": [117], "Cl–Ta–F": [91, 121], "F–Ta–F": [87, 88, 175]}, "centre's_charge_e": {"intrinsic": 1.87, "Bader": 2.99}, "dipole_moment_D": 0.64, "highest_filled_level_eV": -10.24, "orbital_gap_eV": 7.31, "zero_point_energy_kJ_per_mol": 24.4, "entropy_at_298_K_J_per_mol_K": 380, "strongest_harmonic_infrared_bands_[cm⁻¹,km/mol]": [[176, 24], [405, 25], [421, 110], [659, 264], [720, 109]], "atoms_Å": "Ta 0.000 0.000 0.000; F 1.234 1.402 0.111; F 0.957 -0.841 1.327; F -1.152 -1.475 0.003; Cl 0.486 -0.320 -2.187; Cl -1.712 1.400 0.483"}}, {"species": "TaF3Cl", "name": "chlorotrifluorotantalum", "formula": "ClF3Ta", "spin": "doublet", "⟨S²⟩_in_ωB97M-V": 0.751, "starts_relaxed": {"by the learned potential": 16, "by DFT, until clearly higher": 5}, "in_PBE0-D3(BJ)": {"bonds_to_the_centre": [{"ligand": "F", "count": 3, "distances_Å": {"Ta–F": 1.855}, "bond_order": 0.86, "relaxed_force_constant_N_per_m": 472, "ligand's_intrinsic_charge_e": -0.46}, {"ligand": "Cl", "count": 1, "distances_Å": {"Ta–Cl": 2.279}, "bond_order": 1.03, "relaxed_force_constant_N_per_m": 273, "ligand's_intrinsic_charge_e": -0.33}], "angles_degrees": {"Cl–Ta–F": [99, 136], "F–Ta–F": [97, 138]}, "centre's_charge_e": {"intrinsic": 1.71, "Bader": 2.59}, "centre's_intrinsic_spin_population": 0.95, "dipole_moment_D": 0.25, "highest_filled_level_eV": -6.42, "orbital_gap_eV": 3.87, "zero_point_energy_kJ_per_mol": 19.4, "entropy_at_298_K_J_per_mol_K": 363, "strongest_harmonic_infrared_bands_[cm⁻¹,km/mol]": [[158, 24], [397, 64], [672, 104], [681, 186], [703, 65]], "atoms_Å": "Ta 0.000 0.000 0.000; F 0.365 -1.684 -0.688; F 0.746 1.698 -0.052; F 0.439 -0.378 1.763; Cl -1.925 0.435 -1.140"}}, {"species": "Cl", "name": "chlorine atom", "formula": "Cl", "smiles": "[Cl]", "spin": "doublet", "⟨S²⟩_in_ωB97M-V": 0.752}], "run_times": ["search over shapes, conformers and spins, with the learned potential OrbMol-v2, 2 runs (5 to 6 atoms): 19 to 30 s each on 4 vCPUs (AMD EPYC).", "PBE0-D3(BJ) relaxations and vibrations, in the DFT code, 3 runs (1 to 6 atoms): 5 to 1,481 s each on 4 vCPUs (AMD EPYC, Intel Xeon).", "single points in four functionals, with PBE0's charges and bond orders, in the DFT code, 3 runs (1 to 6 atoms): 7 to 100 s each on 4 vCPUs (AMD EPYC, Intel Xeon).", "PBE0 single points without and with spin–orbit coupling, in the DFT code, 3 runs (2 to 6 atoms): 3 to 55 s each on 4 vCPUs (AMD EPYC).", "CCSD(T) in a triple-zeta basis, and MP2 in a quadruple-zeta one, in the DFT code (6 atoms): 64 s on 16 vCPUs (AMD EPYC).", "CCSD(T) in a triple-zeta basis, and MP2 in a quadruple-zeta one, in the DFT code (5 atoms): 255 s on 8 vCPUs (AMD EPYC).", "CCSD(T) in a triple-zeta basis, and MP2 in a quadruple-zeta one, in the DFT code (1 atoms): 4 s on 4 vCPUs (AMD EPYC).", "PBE0-D3(BJ) single points of the two unrelaxed fragments, in the DFT code (5 atoms): 12 s on 4 vCPUs (AMD EPYC)."]}